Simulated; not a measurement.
{"compound": "W(C2HF2N)(CO)5", "formula": "C7HF2NO5W", "g_per_mol": 400.9, "ligands_with_charges_guessed_from_their_bond_lengths": {"C2HF2N": "[C-]#[N+]C(F)F, bound by 1 C in the start", "CO": "[C-]#[O+], bound by 1 C in the start"}, "crystal": "This packing is hypothetical. The start is the measured structure of Cr(C2HF2N)(CO)5 (at 128 K, Lentz and Preugschat, 1995, doi:10.1107/S0108270195006536; COD 2004267), with its Cr replaced by W. A real crystal of the compound, if there is one, may pack or join in another way, which would probably make it less volatile. As it's used here, it's in P-1 and is made of molecules, with 2 C7HF2NO5W in a primitive cell.", "method": "Plane-wave PAW DFT in VASP 6.6.1, at 520 eV, without spin–orbit coupling. rev-vdW-DF2 relaxed the crystal, with its cell and in its starting symmetry unless a mode at Γ proved clearly unstable, and the free molecule. r²SCAN-D4, r²SCAN+rVV10 and, in all but the dearest crystals, PBE0-D4 are single points on those structures. The compound is taken to stay this crystal and to evaporate whole: melting, other crystal forms, the loss of a ligand and decomposition weren't calculated, so a value doesn't show that it can be sublimed. Each molecule is in a cube that keeps it over 9 Å from its images, with a dipole correction. The crystal's k-mesh is 3×2×2 for its energies, in a primitive cell of 6.6×8.6×9.4 Å. PBE0's exact exchange is cut off at 7 Å in both phases. No larger or smaller molecule was tried in the vapour. Every method shares rev-vdW-DF2's harmonic vibrations. The crystal has no thermal expansion or disorder, which overstates the entropy of sublimation and the pressure. The gas is ideal, with one conformer and any mirror image. Above its melting point the real pressure is the liquid's, which is lower. The vibrations come from finite differences, of 0.007 Å in the gas and 0.015 Å in the crystal, in a cell of 102 atoms at one k-point, with Phonopy and no dipole–dipole correction. Imaginary modes count as real, and none as under 8 cm⁻¹. By our own approximation, each group that can turn has a weak further spring, so that its entropy tends to a free rotor's and doesn't grow without limit.", "known_errors": ["In a check against measurements, rev-vdW-DF2 met our marks for enthalpies and temperatures, but missed our mark for changes between like compounds. They're mostly halides, carbonyls, cyclopentadienyls and β-diketonates, with no amide or alkoxide. Some vibrations, single points and gases' shapes were redone after its first scores.", "On 69 measured crystals the enthalpy's mean error was 13% in rev-vdW-DF2, 13% in r²SCAN-D4, 19% in r²SCAN+rVV10 and 11% in PBE0-D4, with biases of +8%, +3%, +17% and +3%. Part of that is the measurements', as two of one compound differ by 13% on average, in the 39 that have several. In rev-vdW-DF2 the change between 92 like pairs was off by 14 kJ/mol (81% of its mean size), with the right sign in 40 of the 53 changes of 10 kJ/mol or more.", "On 29, the kelvins at which a measured pressure is reached were off by 8%, 12%, 8% and 12%, in that order of methods, and the pressures by a mean 1.0, 1.6, 1.0 and 1.7 powers of ten. For the 16 metal-organics, hypothetical packings included, log10 of the calculated pressure over the measured one averaged +1.2, +1.9, +0.1 and +2.4, and 9 M(acac)3's entropies of sublimation were 12 to 20% too high, which r²SCAN+rVV10's high enthalpies offset.", "Hypothetical packings were off by 24% in 25 enthalpies and 15% in 6 temperatures, in rev-vdW-DF2. The worst temperature, ZrBr4's, was off by -44%.", "A second DFT program, our DFT code, repeated 44 early crystals' static energies on the same structures. It differed by a mean 1.5% in r²SCAN+rVV10, but was always lower in rev-vdW-DF2: by 4 to 7% for compounds with carbon, and by up to 18% for halides.", "In small crystals, 680 eV (six tested) or finer grids (five) moved the static energies by 0.6% at most. Another 3 Å on the least vacuum and the mesh's least repeat (eleven) moved them by up to 0.3%, or 2% in SbI3. A larger cell for the vibrations moved six crystals' entropies by up to 1.6%, and their lowest optical modes by up to 7%, but in 39 whose first cell had forces of over 0.04 eV/Å it moved the entropy by up to 6%, and in 17 of those a low mode by 10 to 58%. ", "For a random 30 early molecules of over 35 atoms, a longer search of the gas's shapes, from another seed, gained at most 0.6 kJ/mol (0.3% of the static energy). "], "spin": {"net_unpaired_electrons": "0", "about": "No other spin of the crystal's own molecule was calculated."}, "sublimation": [{"change": "W(C2HF2N)(CO)5, crystal → W(C2HF2N)(CO)5, gas", "static_energy_kJ_per_mol": {"rev-vdW-DF2": 92.3, "r²SCAN-D4": 96.0, "r²SCAN+rVV10": 109.9, "PBE0-D4": 92.6, "range": "17.6 kJ/mol, 18% of their mean size"}, "enthalpy_at_298_K_kJ_per_mol": {"rev-vdW-DF2": 86.5, "r²SCAN-D4": 90.1, "r²SCAN+rVV10": 104.0, "PBE0-D4": 86.8, "range": "17.5 kJ/mol, 19% of their mean size"}, "entropy_at_298_K_and_1_bar_J_per_mol_K": 267, "zero_point_change_kJ_per_mol": -4.4}], "vapour_pressure_over_the_crystal": {"°C": [-50, 0, 25, 50], "K_at_which_it_is_133_Pa_(1_Torr)": {"rev-vdW-DF2": 269, "r²SCAN-D4": 280, "r²SCAN+rVV10": 323, "PBE0-D4": 270, "range": "54 K, 19% of their mean size"}}, "parts_of_the_first_static_energy_kJ_per_mol": {"parting_the_rigid_molecules_in_rev-vdW-DF2": 93.6, "their_relaxing_in_the_gas_in_rev-vdW-DF2": -1.3, "the_D4_term_of_r²SCAN-D4": 51.3, "the_D4_term_of_PBE0-D4": 96.0}, "in_rev-vdW-DF2": {"mean_bonds_Å": {"relaxed_crystal": {"W–C": 2.054}, "gas": {"W–C": 2.055}}, "crystal": {"density_g_per_cm3": 2.691, "short_contacts_between_molecules_Å": {"O···H": 2.34, "F···C": 3.11, "O···C": 3.17, "W···F": 4.0}, "lowest_optical_modes_at_Γ_cm-1": "29 37 37 42 46 55 57 61 66 70 71 73", "space_group": "P-1", "hall_symbol": "-P 1", "cell_Å_and_degrees": [6.628, 8.578, 9.412, 92.43, 109.916, 98.663], "fractional_sites": "W 0.6090 0.1771 0.7820; F 0.2264 0.5934 0.5348; F 0.2964 0.5596 0.7779; O 0.8546 0.5378 0.8297; O 0.2829 0.2666 0.9465; O 0.2839 0.2574 0.4638; O 0.9415 0.1030 0.6181; O 0.9305 0.1123 0.1079; N 0.3755 0.8056 0.7113; C 0.7642 0.4082 0.8159; C 0.3998 0.2340 0.8866; C 0.3996 0.2266 0.5787; C 0.8208 0.1266 0.6783; C 0.8165 0.1345 0.9888; C 0.4561 0.9420 0.7379; C 0.2274 0.6629 0.6705; H 0.0608 0.6781 0.6584"}, "gas": {"W(C2HF2N)(CO)5": {"search": "The learned potential OrbMol-v2 relaxed 40 shaken starts, with any groups turned, and no other isomer tried. DFT relaxed the shape that it has in the crystal's start, and the potential's lowest. They ended within 0.3 kJ/mol.", "ligand_atoms_at_bonding_distance": "W has 6 C", "dipole_D": 2.05, "symmetry_within_0.3_Å": {"symmetry_number": 1}, "lowest_modes_cm-1": "8i 8 23 47 48 56 66 68 75 75 77 81", "structure_Å": "W -0.355 0.382 -0.357; F 3.346 -1.965 2.690; F 1.711 -3.463 2.715; O -2.191 2.356 -2.106; O 2.017 2.548 -0.397; O -1.498 1.675 2.354; O -2.720 -1.792 -0.323; O 0.806 -0.932 -3.048; N 1.478 -1.588 1.470; C -1.529 1.643 -1.475; C 1.160 1.767 -0.381; C -1.090 1.212 1.373; C -1.867 -1.007 -0.334; C 0.386 -0.457 -2.077; C 0.819 -0.881 0.774; C 2.374 -2.559 1.920; H 2.858 -3.101 1.093"}}}, "doubts": ["Some of these results are doubtful; see the notes after them."], "notes_on_the_results": {"doubts": ["Free W(C2HF2N)(CO)5 has 2 modes under 15 cm⁻¹ in size. Unless it's only a group's turning, such a mode swings too far in the harmonic model, and each may overstate the pressure two to four times."]}, "run_times": ["r²SCAN single point on a molecule, to choose its spin, in VASP (17 atoms): 45 s on 16 vCPUs (Intel Xeon).", "rev-vdW-DF2 relaxation of a crystal and its cell in VASP (34 atoms): 1,010 s on 16 vCPUs (AMD EPYC).", "rev-vdW-DF2 force constants of a crystal by finite differences in VASP (102 atoms): 5,580 s on 16 vCPUs (Intel Xeon).", "phonons and free energies from the force constants, in Phonopy (34 atoms): 5 s on 4 vCPUs (AMD EPYC).", "single points on a crystal, up to r²SCAN+rVV10, in VASP (34 atoms): 295 s on 16 vCPUs (AMD EPYC).", "single points on a crystal, up to PBE0, in VASP (34 atoms): 2,555 s on 16 vCPUs (AMD EPYC).", "rev-vdW-DF2 single point on a molecule in its crystal's shape, in VASP (17 atoms): 351 s on 16 vCPUs (AMD EPYC).", "a search of a molecule's shapes, with the learned potential OrbMol-v2 (17 atoms): 48 s on 8 vCPUs (Intel Xeon).", "rev-vdW-DF2 relaxation of a molecule in VASP, 2 runs (17 atoms): 1,488 to 1,599 s each on 16 vCPUs (AMD EPYC).", "rev-vdW-DF2 force constants of a molecule by finite differences in VASP, 2 runs (17 atoms): 1,479 to 1,486 s each on 16 vCPUs (AMD EPYC).", "single points on a molecule, up to r²SCAN+rVV10, in VASP (17 atoms): 216 s on 16 vCPUs (Intel Xeon).", "single points on a molecule, up to PBE0, in VASP (17 atoms): 129 s on 16 vCPUs (AMD EPYC)."]}